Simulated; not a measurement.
{"formula": "Ba8AgAu2N", "space_group": "Cmmm", "property": "Bader charges", "method": {"name": "r²SCAN, with Bader's analysis of the density", "program": "our DFT code", "known_error": "In our tests on over 100 crystals, our DFT code's and VASP's mean charges of an element differed by 0.01 e in the median, and by about 0.3 e at most, in perchlorates, where our DFT code's match a calculation with all the electrons."}, "notes": ["Sites are numbered by element in the order of the structure's list, and are given only where an element's atoms differ by 0.05 e or more.", "A Bader charge is not an oxidation state: in a salt it's usually smaller, and in an alloy it also counts how the atoms share the space.", "Our own script averages the atoms' charges, and gives any maximum of the density on a bond between two like atoms of a non-metal or metalloid to those atoms.", "Electrons between the atoms, as in an electride, count as an atom's unless the density has a maximum there.", "The values leave out spin–orbit coupling."], "values": {"mean_charges_e": {"Ba": 0.87, "Ag": -1.72, "Au": -1.67, "N": -1.9}, "charges_of_unlike_sites_e": {"Ba1": 0.98, "Ba2": 0.65, "Ba3": 0.93}, "mean_basin_volumes_Å3": {"Ba": 43.8, "Ag": 58.9, "Au": 51.5, "N": 22.4}}, "structure": {"cell": {"a": 10.511, "b": 10.832, "c": 9.398}, "sites": [["Ba", "4i", 0, 0.3075, 0], ["Ba", "4j", 0, 0.2649, 0.5], ["Ba", "8o", 0.1874, 0, 0.2879], ["Ag", "2a", 0, 0, 0], ["Au", "4l", 0, 0.5, 0.2696], ["N", "2d", 0, 0, 0.5]], "relaxed_in": "r²SCAN", "starting_structure": "a calculated one from the Alexandria database"}, "ground_state": {"method": "r²SCAN", "program": "our DFT code", "energy_above_hull_meV_per_atom": 59, "magnetic_order": "none"}, "notes_on_the_results": {"notes": ["The remaining notes are on the crystal's structure and ground state.", "The crystal's relaxation began in space group P2/m with 12 atoms in the primitive cell, and ended within 0.03 Å of the higher symmetry of space group Cmmm."]}, "run_times": {"this_property": ["Our DFT code, r²SCAN single point with Bader charges (12 atoms, 180 k-points): 27 s on 16 vCPUs (AMD EPYC)."]}}